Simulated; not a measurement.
{"formula": "Sc4CBiSb", "space_group": "Cmcm", "property": "orbital make-up of the electronic states", "method": {"name": "r²SCAN, with Löwdin's projections of the states", "program": "our DFT code", "known_error": "In our tests on 61 crystals, our DFT code and VASP agreed within 0.05 eV on a centre and 1 point on a share nine times in ten, but another choice of orbitals often changes a share by 10 to 60% of itself, and typically moves a centre by 0.1 eV, or by 0.3 for an early metal's d and 0.7 for a metal's p."}, "notes": ["Our DFT code projects the states on free atoms' orbitals, made orthogonal by Löwdin's method, and our own script averages over energy, so counts and shares are approximate.", "A shell's centre is the mean energy of the middle 80% of its filled states, over all its element's atoms, and its marks are the means around their 10% and 90% points. Its count includes its share of the bonds, so a formally empty shell has one too.", "Energies are from the Fermi level, and states are counted down to −17 eV. A shell may have gaps between its marks, so its centre is a mean and needn't be a level. Weight in a distant band can pull a mark far out, and the centre too.", "Densities of states are of both spins, and are converged to about 5%, except beside narrow peaks and in dips. Those at the Fermi level are averaged over about 0.1 eV, so beside a steep edge they take in its tail.", "The rest of the states lies in shells that aren't named, such as most elements' outer s, or in no orbital, as between the atoms. Most metals' empty p shells aren't projected on, so their neighbours' counts and shares take in part of that weight.", "The d shell of Sc is wide enough to take in part of the neighbours' states, so its weight in the filled states and at the Fermi level can be too high.", "These states are calculated without spin–orbit coupling, which would split Bi 6p and Sb 5p."], "caution": "The crystal's structure or ground state is in some doubt; see the notes after the results.", "values": {"filled_shells": {"Sc 3d": {"electrons_per_atom": 1.9, "centre_eV": -2.54, "lower_mark_eV": null, "upper_mark_eV": -0.2}, "C 2p": {"electrons_per_atom": 3.5, "centre_eV": -3.2, "lower_mark_eV": -4.7, "upper_mark_eV": -2.1}, "Bi 6s": {"electrons_per_atom": 1.7, "centre_eV": -11.82, "lower_mark_eV": -12.2, "upper_mark_eV": -10.5}, "Bi 6p": {"electrons_per_atom": 4.0, "centre_eV": -3.34, "lower_mark_eV": -4.9, "upper_mark_eV": -2.3}, "Sb 5s": {"electrons_per_atom": 1.6, "centre_eV": -10.17, "lower_mark_eV": -10.4, "upper_mark_eV": -9.0}, "Sb 5p": {"electrons_per_atom": 4.1, "centre_eV": -3.41, "lower_mark_eV": -4.9, "upper_mark_eV": -2.4}}, "states_at_the_fermi_level_per_eV_per_atom": 0.72, "mean_states_per_eV_per_atom_in_ranges_from_the_fermi_level": {"−1.5 to 0 eV": 0.22, "−0.3 to 0 eV": 0.63, "0 to 0.3 eV": 0.78, "0 to 1.5 eV": 1.01}, "shares_at_the_fermi_level_percent": {"Sc 3d": 89, "C 2p": 1, "Sb 5p": 1, "Bi 6p": 1, "the rest": 7}, "states_at_the_fermi_level_per_eV_per_atom_of_its_element": {"Sc 3d": 1.12, "C 2p": 0.071, "Bi 6s": 0.007, "Bi 6p": 0.069, "Sb 5s": 0.007, "Sb 5p": 0.069}}, "structure": {"cell": {"a": 6.325, "b": 14.975, "c": 6.326}, "sites": [["Sc", "4c", 0, 0.0966, 0.25], ["Sc", "4c", 0, 0.4001, 0.25], ["Sc", "8d", 0.25, 0.25, 0], ["C", "4c", 0, 0.2489, 0.25], ["Bi", "4c", 0, 0.6023, 0.25], ["Sb", "4c", 0, 0.8938, 0.25]], "relaxed_in": "r²SCAN", "starting_structure": "a calculated one from the Alexandria database"}, "ground_state": {"method": "r²SCAN", "program": "our DFT code", "energy_above_hull_meV_per_atom": 2, "magnetic_order": "ferromagnetic", "kind_of_order_is_decided_in_this_method": false}, "notes_on_the_results": {"notes": ["Part of Sc 3d lies far down, among the s bands, which pull its lower mark down to −7.1 eV, so that isn't given as a value.", "Within 1.5 eV of the Fermi level the density of states, per eV and atom and averaged over about 0.1 eV, is highest (1.40) at +1.00 eV. Within 1.5 eV of the Fermi level it is lowest (0.036) at −0.90 eV.", "The remaining notes are on the crystal's structure and ground state.", "The magnetic order is undecided, since the lowest states are too close to rank with confidence. DFT often gives a metal weak moments that the real one lacks, so this one's may not be real."]}, "run_times": {"this_property": ["Our DFT code, r²SCAN single point with density of states (14 atoms, 6×6×6 k-mesh, 11×11×11 k-mesh for the density of states, spin-polarised): 1.8 min on 16 vCPUs (AMD EPYC)."]}}